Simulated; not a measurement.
{"formula": "BiAuSeS", "space_group": "R3m", "property": "second-order optical susceptibility", "method": {"name": "r²SCAN perturbation theory to third order, for the electrons at low frequency with the ions held, on the structure from r²SCAN+rVV10", "program": "The DFT code, with our own scripts for the figures over directions", "known_error": "In our tests on CdTe, ZnGeP₂, GaAs and ZnO, whose gaps in r²SCAN are under 1.5 eV, the largest entries were 1.2, 1.2, 1.35 and 3.2 times those measured with infrared light (ZnO's by Zu et al., arXiv:2304.14532), and a smaller entry was far rougher."}, "notes": ["The response has local fields but no excitons, and keeps r²SCAN's own gap, which is about 1.1 eV on its k-mesh, though a mesh can miss the band edges.", "d is half of χ⁽²⁾, in Voigt's notation with x along a and z along c. Symmetry, and Kleinman's at low frequency, gives the entries that aren't listed, and all change sign in the inverted crystal.", "A powder's d is Kurtz and Perry's root mean square over orientations, which ignores phase matching. The largest d is a size, without its sign.", "Miller's ratio is the powder's d over the cube of the mean linear susceptibility.", "If spin–orbit coupling, which this response leaves out, makes the real gap narrower than r²SCAN's is without it, the electrons' response is probably larger, and if it closes or inverts the gap these values don't hold.", "Where a cation has a lone pair, as Pb, Bi and Sn can, r²SCAN can greatly overstate the polar distortion, as it did in PbTiO₃ and Sn₂P₂S₆.", "The tests that give the known error had no compound of Bi.", "The remaining notes are on the crystal's structure and ground state.", "Without spin–orbit coupling, the gap in r²SCAN+rVV10 of a compound of Pb, Bi or Po can be far wider than the real one, as it is in PbTe and Bi₂Te₃.", "With spin–orbit coupling a gap in r²SCAN+rVV10 is usually too narrow, so it needn't be nearer the real one than the gap without."], "structure": {"cell": {"a": 4.242, "c": 22.924}, "sites": [["Bi", "3a", 0, 0, 0], ["Au", "3a", 0, 0, 0.4933], ["Se", "3a", 0, 0, 0.5974], ["S", "3a", 0, 0, 0.3946]], "relaxed_in": "r²SCAN+rVV10", "starting_structure": "a calculated one from the Alexandria database"}, "values": {"powder_d_pm_per_V": 9.11, "largest_d_with_pump_and_harmonic_polarised_alike_pm_per_V": 13.2, "light_polarised_for_that_d": "at θ = 84° from z and φ = −30° from x", "d_pm_per_V": {"d22": -13.0, "d31": -1.27, "d33": -0.87}, "refractive_indices_for_light_polarised": {"across c": 3.051, "along c": 3.15}, "miller_ratio_pm_per_V": 0.015}, "ground_state": {"method": "r²SCAN+rVV10", "program": "dft", "energy_above_hull_meV_per_atom": 126, "magnetic_order": "none"}, "run_times": {"this_property": ["r²SCAN DFPT Raman tensors and χ⁽²⁾ with their ground state (4 atoms, 81 k-points, 1,024-point k-mesh for the density and further k-points of its own for the field's response): 2.7 min on 16 vCPUs (Intel Xeon)."]}}